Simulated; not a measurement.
{"formula": "ZnGa2Se4", "space_group": "I-4", "property": "point defect", "of": {"defect": "Si on Ga's site", "site": ["Ga", "2c", 0, 0.5, 0.25]}, "method": {"name": "r²SCAN supercell at one k-point, searched from several starting structures in PBEsol, corrected for its size, and set against HSE06's band edges", "program": "VASP 6.6.1, with our DFT code for the band edges and the permittivity, and pydefect 0.10.1 for the correction", "known_error": "Twenty donors' levels were 0.15 eV from measured ones on average, but the seven deeper than 0.1 eV were 0.4 off and the worst 1.4; formation energies were 0.5 eV off for Schottky and Frenkel pairs, nearly all in halides, and a like calculation of neutral oxygen vacancies was 0.8 eV off."}, "notes": ["Charges from +1 to −1 were calculated, in a supercell of 56 atoms whose images lie 11.1 Å apart. There, at one mean-value k-point, away from Γ, VASP relaxed nine defect structures with PBEsol, and then, with r²SCAN, the best at each charge that the defect held. A relaxation stops, often at its first step in the second functional, once it is predicted to gain under 4 meV more in the first or 8 meV in the second, and that gain is counted. One that runs out of steps may have up to 50 meV left. The size correction (after Kumagai and Oba) uses a static permittivity of 9.6 to 10.1 by axis. Of two sites it is on the one that is lowest at a charge of +1, by 0.02 eV in PBEsol. Its other charges were started only there, and on another site its levels may differ.", "The remaining notes are on the crystal's structure and ground state.", "The gap in r²SCAN is typically 20 to 30% too narrow, by our tests."], "caution": "Some of these results are doubtful; see the notes after them.", "values": {"host_band_gap_eV": 2.52, "stable_charges": null, "transition_levels": [{"charges": "+1/0", "above_valence_band_eV": null, "below_conduction_band_eV": null}, {"charges": "0/-1", "above_valence_band_eV": null, "below_conduction_band_eV": null}], "formation_energy_with_fermi_level_at_valence_band_top_eV": {"+1": -0.93, "0": null, "-1": 3.98}, "formation_energy_with_fermi_level_in_mid_gap_eV": 0.33, "growth_for_these_energies": {"favours_the_defect": "most", "chemical_potentials_from_elements_at_0_K_eV": {"Si": 0.0, "Ga": -0.69}, "in_equilibrium_with": ["elemental Si", "solid ZnSe from the Materials Project", "solid SiSe₂ from the Materials Project"]}, "unpaired_electrons": {"+1": 0, "0": 1, "-1": 0}}, "structure": {"cell": {"a": 5.569, "c": 10.929}, "sites": [["Zn", "2a", 0, 0, 0], ["Ga", "2b", 0, 0, 0.5], ["Ga", "2c", 0, 0.5, 0.25], ["Se", "8g", 0.2362, 0.257, 0.6322]], "relaxed_in": "r²SCAN", "starting_structure": "a calculated one from the Materials Project"}, "ground_state": {"method": "r²SCAN", "program": "our DFT code", "energy_above_hull_meV_per_atom": 0, "magnetic_order": "none"}, "notes_on_the_results": {"notes": ["Aligned by the mean electrostatic potential, HSE06's valence-band top lies 0.28 eV below r²SCAN's, and its conduction-band bottom 0.21 eV above r²SCAN's, whose gap is 2.02 eV with the supercell's settings. Unless it is said below, a deep level stays put while those edges move, so its depth changes by that edge's shift.", "At a charge of +1, it has 4 Se at 2.30 Å, where Ga had 4 Se at 2.42 Å. At a charge of −1, it has 4 Se at 2.50 to 2.67 Å, where Ga had 4 Se at 2.42 Å, and lies 0.4 Å off the site. At a charge of 0 the defect has the localised electron. 26% of its orbital is on one Si, with 48% in all on three Se nearby. The Si's 4 bonds to Se, of 2.30 Å, lengthen by between 0.09 and 0.18 Å.", "These further numbers aren't settled. The distortion that traps the electron costs 0.75 eV, so that its light would peak at 1.65 eV.", "At a charge of 0 the electron is loosely trapped. In our tests such ones came out up to 1.1 eV deeper than in HSE06, so that charge's energy and levels aren't settled.", "These numbers aren't settled, and are only for information. The charges that came out stable are +1, 0 and −1. With the Fermi level at the valence-band top, the formation energy came out at 1.47 eV at a charge of 0. A localised carrier's energy is from an orbital of the distorted cell without it, and moves with its band edge from r²SCAN to HSE06. Counted from the valence-band top, the runs put the level (+1/0) at 2.40 eV and the level (0/−1) at 2.51 eV.", "With the Fermi level less than 0.93 eV above the valence-band top its energy is below zero, so it would form until it had pushed the Fermi level back.", "Only the nearest neighbours are listed, so longer bonds may be left out. HSE06 often makes so wide a gap too narrow, by a few tenths of an eV or, in the widest, by over 2 eV, so levels may lie further from one edge or both than is given, and one just inside the true gap may be missed. The edges' error also passes into the formation energies of charged states, and of those with a shallow or localised carrier."]}, "run_times": {"this_property": ["Our DFT code, r²SCAN single point (7 atoms, 4×4×4 k-mesh): 7 s on 4 vCPUs (AMD EPYC).", "Our DFT code, HSE06 single point with band energies (7 atoms, 4×4×4 k-mesh, bands at 2 k-points): 37 s on 16 vCPUs (AMD EPYC).", "Our DFT code, r²SCAN single point with band energies (7 atoms, 128 k-points, bands at 4 k-points): 13 s on 4 vCPUs (AMD EPYC).", "Our DFT code, r²SCAN DFPT Γ-point phonons, permittivity and Born charges with their ground state (7 atoms, 5×5×5 k-mesh, further k-points of its own for the field's response): 41 s on 16 vCPUs (AMD EPYC).", "pydefect, finite-size charge corrections, 11 runs: 2 to 4 s each on 4 vCPUs (AMD EPYC), summing to 27 s.", "Its runs, timed or not, include those on the perfect crystal, and any on an element, but not those behind its hull of competing phases."]}}